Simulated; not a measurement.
{"material": "amorphous Si₀.₉P₀.₁O₂.₀₅ on 4H-SiC", "family": "amorphous insulators on GaN and silicon carbide", "design": {"channel": "4H-SiC", "host": "Si", "guest": "P", "share": 0.1, "nitrogen": 0}, "what": "one periodic stack of amorphous Si₀.₉P₀.₁O₂.₀₅ and 4H-SiC(0001), with two interfaces", "formula": "C120H24O84P4Si151", "method": "Quenched from the melt with the learned potential PET-MAD, and partly relaxed in r²SCAN with the channel's inner planes held. The barriers use this stack's line-up, HSE06 edges for the channel, and dielectric-dependent PBE0 edges for the vibrating glass. The channel is two mirrored halves, whose backs are capped with hydrogen and face each other across a gap.", "check_against_measurements": {"summary": "Barriers for holes were compared with 18 photoemission values from three groups, mostly of simple oxides on GaN. A change of insulator within one group's values was 0.63 eV off, against 1.03 eV for predicting no change, but among the metal oxides alone it was hardly better than predicting no change. Barriers for electrons failed the same check (1.6 eV off, no better than no change), and oxynitrides, the interface's own dipole and the other properties are unchecked.", "properties": {"barrier for holes": {"bar": "missed, with an error in a change of 0.63 eV, where 0.5 was allowed and predicting no change gives 1.03", "least_change_taken_as_resolved": "0.65 eV"}}, "failed": {"barrier for electrons": "an error in a change of 1.63 eV, against a bar of 0.50 and 1.60 for predicting no change"}}, "known_limit": "Against 12 measured cases on GaN and SiC, ten of this method's conduction edges were within about 0.8 eV, as often high as low. MgO's was about 3 eV too low, and that of an oxide of Al and Ti 1.5 eV too high. So a change in the barrier for electrons between insulators was no better than predicting none.", "caveats": ["By our own rule, a cell is partly crystallised if its cations' strongest Bragg peak is over half a perfect crystal's. Glassy ones have 0.15 to 0.4 of it, and some lie between.", "The hybrid's gaps of these glasses can miss those of real films by about 2 eV either way. Silica's is 9.9 eV against a measured 8.9 (Afanas'ev and Stesmans, 2000), and MgO's barriers on GaN are 2.3 eV for holes and 0.1 for electrons, against a measured 1.2 and 2.8 (Supardan and colleagues, 2019)."], "against_photoemission": "This very pair wasn't compared. In the check's SiO₂ on 4H-SiC, the insulator's conduction edge over the channel's valence edge is 0.13 eV above one group's measured value, and the barrier for holes is 0.88 eV above one group's measured value. This design may miss by another amount.", "quench_ps": 13.8, "partly_crystallised": false, "strongest_bragg_peak_of_the_cations": 0.241, "barriers_ev": {"electrons": 3.61, "holes": 2.973}, "r2scan_gap_at_one_k_point_ev": 2.548, "largest_force_left_ev_angstrom": 0.08, "structure_from_learned_potential": {"lattice_angstrom": [[9.228, 5.328, 0.0], [-9.228, 5.328, 0.0], [0.0, 0.0, 45.231]], "sites_fractional": [["Si", 0.9963, 0.51, 0.6079], ["Si", 0.1691, 0.8387, 0.6033], ["Si", 0.0057, 0.0036, 0.606], ["Si", 0.1711, 0.3448, 0.6089], ["Si", 0.333, 0.6677, 0.6076], ["Si", 0.3319, 0.1678, 0.6048], ["Si", 0.5059, 0.5088, 0.6048], ["Si", 0.6672, 0.8347, 0.6041], ["Si", 0.5012, 0.0045, 0.6038], ["Si", 0.6657, 0.3335, 0.6045], ["Si", 0.8308, 0.671, 0.6036], ["Si", 0.83, 0.171, 0.6068], ["C", 0.1673, 0.6697, 0.5928], ["C", 0.3347, 0.0043, 0.5903], ["C", 0.1672, 0.1743, 0.5929], ["C", 0.3359, 0.5043, 0.5925], ["C", 0.4988, 0.8344, 0.5926], ["C", 0.4987, 0.3364, 0.5928], ["C", 0.6674, 0.6711, 0.5893], ["C", 0.8369, 0.005, 0.5938], ["C", 0.6678, 0.1693, 0.5899], ["C", 0.8309, 0.5033, 0.5918], ["C", 0.0003, 0.8362, 0.5911], ["C", 0.0005, 0.3401, 0.5949], ["Si", 0.1667, 0.6666, 0.5505], ["Si", 0.3337, 0.0009, 0.5493], ["Si", 0.1666, 0.1687, 0.5506], ["Si", 0.3335, 0.5006, 0.5506], ["Si", 0.4992, 0.8327, 0.5503], ["Si", 0.4994, 0.3337, 0.5502], ["Si", 0.6665, 0.6671, 0.5488], ["Si", 0.8343, 0.0012, 0.5506], ["Si", 0.6672, 0.1672, 0.5493], ["Si", 0.8332, 0.5003, 0.55], ["Si", 0.9998, 0.8338, 0.5496], ["Si", 0.0001, 0.3348, 0.5514], ["C", 0.1667, 0.5, 0.5364], ["C", 0.3333, 0.8333, 0.5364], ["C", 0.1667, 1.0, 0.5364], ["C", 0.3333, 0.3333, 0.5364], ["C", 0.5, 0.6667, 0.5364], ["C", 0.5, 0.1667, 0.5364], ["C", 0.6667, 0.5, 0.5364], ["C", 0.8333, 0.8333, 0.5364], ["C", 0.6667, 1.0, 0.5364], ["C", 0.8333, 0.3333, 0.5364], ["C", 0.0, 0.6667, 0.5364], ["C", 0.0, 0.1667, 0.5364], ["Si", 0.1667, 0.5, 0.4945], ["Si", 0.3333, 0.8333, 0.4945], ["Si", 0.1667, 1.0, 0.4945], ["Si", 0.3333, 0.3333, 0.4945], ["Si", 0.5, 0.6667, 0.4945], ["Si", 0.5, 0.1667, 0.4945], ["Si", 0.6667, 0.5, 0.4945], ["Si", 0.8333, 0.8333, 0.4945], ["Si", 0.6667, 1.0, 0.4945], ["Si", 0.8333, 0.3333, 0.4945], ["Si", 0.0, 0.6667, 0.4945], ["Si", 0.0, 0.1667, 0.4945], ["C", 0.1667, 0.6667, 0.4806], ["C", 0.3333, 0.0, 0.4806], ["C", 0.1667, 0.1667, 0.4806], ["C", 0.3333, 0.5, 0.4806], ["C", 0.5, 0.8333, 0.4806], ["C", 0.5, 0.3333, 0.4806], ["C", 0.6667, 0.6667, 0.4806], ["C", 0.8333, 0.0, 0.4806], ["C", 0.6667, 0.1667, 0.4806], ["C", 0.8333, 0.5, 0.4806], ["C", 0.0, 0.8333, 0.4806], ["C", 0.0, 0.3333, 0.4806], ["Si", 0.1667, 0.6667, 0.4389], ["Si", 0.3333, 0.0, 0.4389], ["Si", 0.1667, 0.1667, 0.4389], ["Si", 0.3333, 0.5, 0.4389], ["Si", 0.5, 0.8333, 0.4389], ["Si", 0.5, 0.3333, 0.4389], ["Si", 0.6667, 0.6667, 0.4389], ["Si", 0.8333, 0.0, 0.4389], ["Si", 0.6667, 0.1667, 0.4389], ["Si", 0.8333, 0.5, 0.4389], ["Si", 0.0, 0.8333, 0.4389], ["Si", 0.0, 0.3333, 0.4389], ["C", 1.0, 0.5, 0.4251], ["C", 0.1667, 0.8333, 0.4251], ["C", 0.0, 0.0, 0.4251], ["C", 0.1667, 0.3333, 0.4251], ["C", 0.3333, 0.6667, 0.4251], ["C", 0.3333, 0.1667, 0.4251], ["C", 0.5, 0.5, 0.4251], ["C", 0.6667, 0.8333, 0.4251], ["C", 0.5, 1.0, 0.4251], ["C", 0.6667, 0.3333, 0.4251], ["C", 0.8333, 0.6667, 0.4251], ["C", 0.8333, 0.1667, 0.4251], ["Si", 1.0, 0.5, 0.3832], ["Si", 0.1667, 0.8333, 0.3832], ["Si", 0.0, 0.0, 0.3832], ["Si", 0.1667, 0.3333, 0.3832], ["Si", 0.3333, 0.6667, 0.3832], ["Si", 0.3333, 0.1667, 0.3832], ["Si", 0.5, 0.5, 0.3832], ["Si", 0.6667, 0.8333, 0.3832], ["Si", 0.5, 1.0, 0.3832], ["Si", 0.6667, 0.3333, 0.3832], ["Si", 0.8333, 0.6667, 0.3832], ["Si", 0.8333, 0.1667, 0.3832], ["C", 0.1667, 0.6667, 0.3693], ["C", 0.3333, 0.0, 0.3693], ["C", 0.1667, 0.1667, 0.3693], ["C", 0.3333, 0.5, 0.3693], ["C", 0.5, 0.8333, 0.3693], ["C", 0.5, 0.3333, 0.3693], ["C", 0.6667, 0.6667, 0.3693], ["C", 0.8333, 0.0, 0.3693], ["C", 0.6667, 0.1667, 0.3693], ["C", 0.8333, 0.5, 0.3693], ["C", 0.0, 0.8333, 0.3693], ["C", 0.0, 0.3333, 0.3693], ["H", 0.1667, 0.6667, 0.3456], ["H", 0.3333, 0.0, 0.3456], ["H", 0.1667, 0.1667, 0.3456], ["H", 0.3333, 0.5, 0.3456], ["H", 0.5, 0.8333, 0.3456], ["H", 0.5, 0.3333, 0.3456], ["H", 0.6667, 0.6667, 0.3456], ["H", 0.8333, 0.0, 0.3456], ["H", 0.6667, 0.1667, 0.3456], ["H", 0.8333, 0.5, 0.3456], ["H", 0.0, 0.8333, 0.3456], ["H", 0.0, 0.3333, 0.3456], ["Si", 0.9995, 0.5144, 0.9967], ["Si", 0.1672, 0.8416, 0.9994], ["Si", 0.9978, 0.0049, 0.0013], ["Si", 0.1679, 0.3302, 0.999], ["Si", 0.338, 0.6637, 0.9974], ["Si", 0.3368, 0.1641, 0.0021], ["Si", 0.4984, 0.4909, 0.9993], ["Si", 0.6688, 0.8466, 0.9988], ["Si", 0.5027, 0.004, 0.0007], ["Si", 0.6677, 0.3342, 0.0018], ["Si", 0.8296, 0.6755, 0.9984], ["Si", 0.8357, 0.174, 0.0026], ["C", 0.171, 0.6721, 0.011], ["C", 0.3351, 0.9987, 0.015], ["C", 0.1686, 0.1667, 0.0145], ["C", 0.3338, 0.497, 0.0126], ["C", 0.4986, 0.834, 0.0131], ["C", 0.5009, 0.3317, 0.0156], ["C", 0.6613, 0.6701, 0.0117], ["C", 0.8335, 0.0047, 0.0155], ["C", 0.6673, 0.1691, 0.0157], ["C", 0.8331, 0.5073, 0.0129], ["C", 0.9979, 0.8358, 0.0135], ["C", 0.0047, 0.3437, 0.0119], ["Si", 0.1677, 0.6675, 0.0544], ["Si", 0.3337, 0.9993, 0.0562], ["Si", 0.167, 0.1668, 0.056], ["Si", 0.3335, 0.4994, 0.055], ["Si", 0.4994, 0.8329, 0.0552], ["Si", 0.5001, 0.3331, 0.0565], ["Si", 0.6654, 0.6674, 0.0548], ["Si", 0.8329, 0.0002, 0.0564], ["Si", 0.6663, 0.1668, 0.0565], ["Si", 0.8339, 0.5019, 0.0551], ["Si", 0.9994, 0.8333, 0.0555], ["Si", 0.0014, 0.3363, 0.0549], ["C", 0.1667, 0.5, 0.0695], ["C", 0.3333, 0.8333, 0.0695], ["C", 0.1667, 1.0, 0.0695], ["C", 0.3333, 0.3333, 0.0695], ["C", 0.5, 0.6667, 0.0695], ["C", 0.5, 0.1667, 0.0695], ["C", 0.6667, 0.5, 0.0695], ["C", 0.8333, 0.8333, 0.0695], ["C", 0.6667, 1.0, 0.0695], ["C", 0.8333, 0.3333, 0.0695], ["C", 0.0, 0.6667, 0.0695], ["C", 0.0, 0.1667, 0.0695], ["Si", 0.1667, 0.5, 0.1113], ["Si", 0.3333, 0.8333, 0.1113], ["Si", 0.1667, 1.0, 0.1113], ["Si", 0.3333, 0.3333, 0.1113], ["Si", 0.5, 0.6667, 0.1113], ["Si", 0.5, 0.1667, 0.1113], ["Si", 0.6667, 0.5, 0.1113], ["Si", 0.8333, 0.8333, 0.1113], ["Si", 0.6667, 1.0, 0.1113], ["Si", 0.8333, 0.3333, 0.1113], ["Si", 0.0, 0.6667, 0.1113], ["Si", 0.0, 0.1667, 0.1113], ["C", 0.1667, 0.6667, 0.1253], ["C", 0.3333, 0.0, 0.1253], ["C", 0.1667, 0.1667, 0.1253], ["C", 0.3333, 0.5, 0.1253], ["C", 0.5, 0.8333, 0.1253], ["C", 0.5, 0.3333, 0.1253], ["C", 0.6667, 0.6667, 0.1253], ["C", 0.8333, 0.0, 0.1253], ["C", 0.6667, 0.1667, 0.1253], ["C", 0.8333, 0.5, 0.1253], ["C", 0.0, 0.8333, 0.1253], ["C", 0.0, 0.3333, 0.1253], ["Si", 0.1667, 0.6667, 0.167], ["Si", 0.3333, 0.0, 0.167], ["Si", 0.1667, 0.1667, 0.167], ["Si", 0.3333, 0.5, 0.167], ["Si", 0.5, 0.8333, 0.167], ["Si", 0.5, 0.3333, 0.167], ["Si", 0.6667, 0.6667, 0.167], ["Si", 0.8333, 0.0, 0.167], ["Si", 0.6667, 0.1667, 0.167], ["Si", 0.8333, 0.5, 0.167], ["Si", 0.0, 0.8333, 0.167], ["Si", 0.0, 0.3333, 0.167], ["C", 1.0, 0.5, 0.1808], ["C", 0.1667, 0.8333, 0.1808], ["C", 0.0, 0.0, 0.1808], ["C", 0.1667, 0.3333, 0.1808], ["C", 0.3333, 0.6667, 0.1808], ["C", 0.3333, 0.1667, 0.1808], ["C", 0.5, 0.5, 0.1808], ["C", 0.6667, 0.8333, 0.1808], ["C", 0.5, 1.0, 0.1808], ["C", 0.6667, 0.3333, 0.1808], ["C", 0.8333, 0.6667, 0.1808], ["C", 0.8333, 0.1667, 0.1808], ["Si", 1.0, 0.5, 0.2227], ["Si", 0.1667, 0.8333, 0.2227], ["Si", 0.0, 0.0, 0.2227], ["Si", 0.1667, 0.3333, 0.2227], ["Si", 0.3333, 0.6667, 0.2227], ["Si", 0.3333, 0.1667, 0.2227], ["Si", 0.5, 0.5, 0.2227], ["Si", 0.6667, 0.8333, 0.2227], ["Si", 0.5, 1.0, 0.2227], ["Si", 0.6667, 0.3333, 0.2227], ["Si", 0.8333, 0.6667, 0.2227], ["Si", 0.8333, 0.1667, 0.2227], ["C", 0.1667, 0.6667, 0.2366], ["C", 0.3333, 0.0, 0.2366], ["C", 0.1667, 0.1667, 0.2366], ["C", 0.3333, 0.5, 0.2366], ["C", 0.5, 0.8333, 0.2366], ["C", 0.5, 0.3333, 0.2366], ["C", 0.6667, 0.6667, 0.2366], ["C", 0.8333, 0.0, 0.2366], ["C", 0.6667, 0.1667, 0.2366], ["C", 0.8333, 0.5, 0.2366], ["C", 0.0, 0.8333, 0.2366], ["C", 0.0, 0.3333, 0.2366], ["H", 0.1667, 0.6667, 0.2603], ["H", 0.3333, 0.0, 0.2603], ["H", 0.1667, 0.1667, 0.2603], ["H", 0.3333, 0.5, 0.2603], ["H", 0.5, 0.8333, 0.2603], ["H", 0.5, 0.3333, 0.2603], ["H", 0.6667, 0.6667, 0.2603], ["H", 0.8333, 0.0, 0.2603], ["H", 0.6667, 0.1667, 0.2603], ["H", 0.8333, 0.5, 0.2603], ["H", 0.0, 0.8333, 0.2603], ["H", 0.0, 0.3333, 0.2603], ["O", 0.3514, 0.642, 0.9618], ["Si", 0.2553, 0.0157, 0.9424], ["O", 0.0102, 0.3597, 0.8181], ["O", 0.0341, 0.7198, 0.6914], ["O", 0.1887, 0.3734, 0.6449], ["O", 0.9576, 0.1021, 0.838], ["O", 0.5731, 0.6684, 0.7383], ["O", 0.6811, 0.8967, 0.9635], ["O", 0.5103, 0.6766, 0.7968], ["O", 0.3733, 0.542, 0.8507], ["O", 0.1165, 0.3979, 0.7616], ["O", 0.4867, 0.2492, 0.9202], ["Si", 0.9315, 0.7874, 0.8842], ["Si", 0.0075, 0.5731, 0.9254], ["O", 0.4669, 0.3904, 0.8756], ["O", 0.1728, 0.0916, 0.926], ["O", 0.7186, 0.1053, 0.9169], ["O", 0.8951, 0.6824, 0.7954], ["P", 0.1773, 0.998, 0.6549], ["Si", 0.8886, 0.6185, 0.8284], ["O", 0.5012, 0.0291, 0.739], ["Si", 0.8113, 0.057, 0.7546], ["O", 0.5675, 0.4428, 0.7082], ["Si", 0.6651, 0.2786, 0.8359], ["O", 0.527, 0.0181, 0.9642], ["O", 0.1231, 0.9625, 0.7371], ["Si", 0.228, 0.7585, 0.8354], ["Si", 0.242, 0.3567, 0.767], ["P", 0.6766, 0.6813, 0.6548], ["O", 0.1746, 0.1803, 0.7658], ["O", 0.6697, 0.8123, 0.6401], ["O", 0.521, 0.8589, 0.7022], ["Si", 0.9248, 0.6172, 0.7653], ["O", 0.3618, 0.4211, 0.7422], ["O", 0.3233, 0.6518, 0.6435], ["O", 0.7712, 0.4462, 0.8264], ["O", 0.504, 0.2018, 0.8201], ["O", 0.9138, 0.4035, 0.9166], ["O", 0.0718, 0.7202, 0.7479], ["Si", 0.6458, 0.1543, 0.7224], ["O", 0.4949, 0.4453, 0.9641], ["O", 0.3766, 0.5286, 0.6905], ["O", 0.1913, 0.9887, 0.6867], ["O", 0.1786, 0.6469, 0.9186], ["P", 0.0923, 0.0902, 0.7372], ["O", 0.7741, 0.117, 0.725], ["O", 0.5794, 0.6711, 0.933], ["O", 0.8217, 0.7993, 0.9073], ["O", 0.1213, 0.5206, 0.6856], ["O", 0.9793, 0.6873, 0.9048], ["Si", 0.3336, 0.4219, 0.8766], ["Si", 0.8811, 0.2427, 0.9076], ["O", 0.8218, 0.1747, 0.9669], ["Si", 0.3019, 0.7995, 0.9043], ["O", 0.9296, 0.0088, 0.7474], ["O", 0.5408, 0.5404, 0.6409], ["Si", 0.5452, 0.7531, 0.7646], ["Si", 0.7312, 0.6772, 0.932], ["O", 0.5125, 0.0214, 0.6395], ["O", 0.1748, 0.8644, 0.6394], ["O", 0.6431, 0.2855, 0.8713], ["O", 0.6632, 0.3301, 0.9657], ["Si", 0.9031, 0.221, 0.8389], ["O", 0.9834, 0.5399, 0.6427], ["Si", 0.4783, 0.5251, 0.7178], ["O", 0.9884, 0.0233, 0.9658], ["Si", 0.099, 0.1063, 0.8536], ["O", 0.4455, 0.7917, 0.9127], ["Si", 0.9933, 0.5609, 0.6792], ["Si", 0.6496, 0.1646, 0.6542], ["O", 0.3686, 0.107, 0.8696], ["Si", 0.1275, 0.8294, 0.7188], ["Si", 0.4193, 0.6434, 0.9289], ["O", 0.0537, 0.6606, 0.836], ["O", 0.738, 0.179, 0.8291], ["O", 0.1683, 0.3043, 0.9631], ["O", 0.1655, 0.8732, 0.9639], ["O", 0.6785, 0.9149, 0.7686], ["O", 0.9251, 0.4697, 0.7744], ["O", 0.6584, 0.3109, 0.64], ["O", 0.3306, 0.4981, 0.9079], ["O", 0.6884, 0.6938, 0.6866], ["Si", 0.4908, 0.2573, 0.8846], ["O", 0.6769, 0.3043, 0.7366], ["O", 0.2985, 0.4179, 0.8], ["Si", 0.3446, 0.0835, 0.8338], ["O", 0.4058, 0.7713, 0.7533], ["O", 0.1868, 0.2645, 0.8708], ["O", 0.2098, 0.1114, 0.8279], ["O", 0.3096, 0.9449, 0.9174], ["O", 0.8109, 0.68, 0.6398], ["O", 0.3093, 0.1385, 0.6413], ["Si", 0.2535, 0.5165, 0.6681], ["Si", 0.3649, 0.5749, 0.8161], ["O", 0.8644, 0.1895, 0.7773], ["O", 0.8473, 0.6946, 0.8548], ["O", 0.0384, 0.9991, 0.6424], ["O", 0.7982, 0.167, 0.6426], ["O", 0.9929, 0.1916, 0.9192], ["O", 0.8205, 0.7031, 0.9629], ["O", 0.3489, 0.146, 0.9665], ["O", 0.2853, 0.7894, 0.869], ["O", 0.2938, 0.9213, 0.8219], ["O", 0.6923, 0.5129, 0.9231], ["P", 0.4316, 0.8707, 0.7255], ["O", 0.0434, 0.9532, 0.8724], ["Si", 0.6804, 0.0413, 0.9505], ["Si", 0.0817, 0.1566, 0.943], ["Si", 0.7174, 0.4521, 0.7187], ["O", 0.993, 0.557, 0.9618], ["O", 0.2849, 0.8427, 0.7141], ["O", 0.9072, 0.2635, 0.8728], ["O", 0.2797, 0.6658, 0.8158], ["Si", 0.5771, 0.3795, 0.9436], ["O", 0.6158, 0.1619, 0.6879], ["Si", 0.98, 0.3596, 0.7827], ["O", 0.8314, 0.46, 0.6928], ["O", 0.7955, 0.5816, 0.7422], ["O", 0.1196, 0.1788, 0.7107]]}, "structure_after_r2scan": {"lattice_angstrom": [[9.228, 5.328, 0.0], [-9.228, 5.328, 0.0], [0.0, 0.0, 45.231]], "sites_fractional": [["Si", 0.9958, 0.5065, 0.608], ["Si", 0.1683, 0.8363, 0.6038], ["Si", 0.0055, 0.0013, 0.6063], ["Si", 0.1701, 0.3402, 0.6085], ["Si", 0.3318, 0.6635, 0.608], ["Si", 0.3317, 0.1656, 0.6046], ["Si", 0.5051, 0.5056, 0.6048], ["Si", 0.6667, 0.8321, 0.6048], ["Si", 0.4998, 0.0009, 0.6038], ["Si", 0.6647, 0.3303, 0.6051], ["Si", 0.8306, 0.6684, 0.6039], ["Si", 0.8298, 0.1681, 0.6067], ["C", 0.1669, 0.6673, 0.5932], ["C", 0.3341, 0.0015, 0.5903], ["C", 0.1666, 0.1715, 0.5926], ["C", 0.3353, 0.5013, 0.5925], ["C", 0.4981, 0.8312, 0.5929], ["C", 0.499, 0.3343, 0.5928], ["C", 0.6672, 0.669, 0.5895], ["C", 0.8363, 0.0022, 0.594], ["C", 0.667, 0.1668, 0.59], ["C", 0.8303, 0.5005, 0.5921], ["C", 0.9996, 0.8336, 0.5913], ["C", 0.0, 0.3374, 0.5948], ["Si", 0.1668, 0.6663, 0.5508], ["Si", 0.3337, 0.0003, 0.5494], ["Si", 0.1664, 0.1681, 0.5506], ["Si", 0.3335, 0.5001, 0.5506], ["Si", 0.4991, 0.832, 0.5505], ["Si", 0.4995, 0.3333, 0.5503], ["Si", 0.6665, 0.6669, 0.5491], ["Si", 0.8343, 0.0006, 0.5508], ["Si", 0.6671, 0.1669, 0.5495], ["Si", 0.8329, 0.4997, 0.5503], ["Si", 0.9996, 0.8333, 0.5498], ["Si", 1.0, 0.3343, 0.5515], ["C", 0.1667, 0.5, 0.5364], ["C", 0.3333, 0.8333, 0.5364], ["C", 0.1667, 1.0, 0.5364], ["C", 0.3333, 0.3333, 0.5364], ["C", 0.5, 0.6667, 0.5364], ["C", 0.5, 0.1667, 0.5364], ["C", 0.6667, 0.5, 0.5364], ["C", 0.8333, 0.8333, 0.5364], ["C", 0.6667, 1.0, 0.5364], ["C", 0.8333, 0.3333, 0.5364], ["C", 0.0, 0.6667, 0.5364], ["C", 0.0, 0.1667, 0.5364], ["Si", 0.1667, 0.5, 0.4945], ["Si", 0.3333, 0.8333, 0.4945], ["Si", 0.1667, 1.0, 0.4945], ["Si", 0.3333, 0.3333, 0.4945], ["Si", 0.5, 0.6667, 0.4945], ["Si", 0.5, 0.1667, 0.4945], ["Si", 0.6667, 0.5, 0.4945], ["Si", 0.8333, 0.8333, 0.4945], ["Si", 0.6667, 1.0, 0.4945], ["Si", 0.8333, 0.3333, 0.4945], ["Si", 0.0, 0.6667, 0.4945], ["Si", 0.0, 0.1667, 0.4945], ["C", 0.1667, 0.6667, 0.4806], ["C", 0.3333, 0.0, 0.4806], ["C", 0.1667, 0.1667, 0.4806], ["C", 0.3333, 0.5, 0.4806], ["C", 0.5, 0.8333, 0.4806], ["C", 0.5, 0.3333, 0.4806], ["C", 0.6667, 0.6667, 0.4806], ["C", 0.8333, 0.0, 0.4806], ["C", 0.6667, 0.1667, 0.4806], ["C", 0.8333, 0.5, 0.4806], ["C", 0.0, 0.8333, 0.4806], ["C", 0.0, 0.3333, 0.4806], ["Si", 0.1667, 0.6667, 0.4389], ["Si", 0.3333, 0.0, 0.4389], ["Si", 0.1667, 0.1667, 0.4389], ["Si", 0.3333, 0.5, 0.4389], ["Si", 0.5, 0.8333, 0.4389], ["Si", 0.5, 0.3333, 0.4389], ["Si", 0.6667, 0.6667, 0.4389], ["Si", 0.8333, 0.0, 0.4389], ["Si", 0.6667, 0.1667, 0.4389], ["Si", 0.8333, 0.5, 0.4389], ["Si", 0.0, 0.8333, 0.4389], ["Si", 0.0, 0.3333, 0.4389], ["C", 1.0, 0.5, 0.4251], ["C", 0.1667, 0.8333, 0.4251], ["C", 0.0, 0.0, 0.4251], ["C", 0.1667, 0.3333, 0.4251], ["C", 0.3333, 0.6667, 0.4251], ["C", 0.3333, 0.1667, 0.4251], ["C", 0.5, 0.5, 0.4251], ["C", 0.6667, 0.8333, 0.4251], ["C", 0.5, 1.0, 0.4251], ["C", 0.6667, 0.3333, 0.4251], ["C", 0.8333, 0.6667, 0.4251], ["C", 0.8333, 0.1667, 0.4251], ["Si", 1.0, 0.5, 0.3832], ["Si", 0.1667, 0.8333, 0.3832], ["Si", 0.0, 0.0, 0.3832], ["Si", 0.1667, 0.3333, 0.3832], ["Si", 0.3333, 0.6667, 0.3832], ["Si", 0.3333, 0.1667, 0.3832], ["Si", 0.5, 0.5, 0.3832], ["Si", 0.6667, 0.8333, 0.3832], ["Si", 0.5, 1.0, 0.3832], ["Si", 0.6667, 0.3333, 0.3832], ["Si", 0.8333, 0.6667, 0.3832], ["Si", 0.8333, 0.1667, 0.3832], ["C", 0.1667, 0.6667, 0.3693], ["C", 0.3333, 0.0, 0.3693], ["C", 0.1667, 0.1667, 0.3693], ["C", 0.3333, 0.5, 0.3693], ["C", 0.5, 0.8333, 0.3693], ["C", 0.5, 0.3333, 0.3693], ["C", 0.6667, 0.6667, 0.3693], ["C", 0.8333, 0.0, 0.3693], ["C", 0.6667, 0.1667, 0.3693], ["C", 0.8333, 0.5, 0.3693], ["C", 0.0, 0.8333, 0.3693], ["C", 0.0, 0.3333, 0.3693], ["H", 0.1667, 0.6667, 0.3456], ["H", 0.3333, 0.0, 0.3456], ["H", 0.1667, 0.1667, 0.3456], ["H", 0.3333, 0.5, 0.3456], ["H", 0.5, 0.8333, 0.3456], ["H", 0.5, 0.3333, 0.3456], ["H", 0.6667, 0.6667, 0.3456], ["H", 0.8333, 0.0, 0.3456], ["H", 0.6667, 0.1667, 0.3456], ["H", 0.8333, 0.5, 0.3456], ["H", 0.0, 0.8333, 0.3456], ["H", 0.0, 0.3333, 0.3456], ["Si", 0.9989, 0.509, 0.9973], ["Si", 0.1664, 0.8371, 0.9999], ["Si", 0.9973, 0.001, 0.0017], ["Si", 0.167, 0.326, 0.9991], ["Si", 0.3377, 0.6597, 0.9976], ["Si", 0.3356, 0.1601, 0.0023], ["Si", 0.4974, 0.4868, 0.9993], ["Si", 0.6682, 0.8424, 0.9992], ["Si", 0.5023, 0.0004, 0.0009], ["Si", 0.6671, 0.3308, 0.0021], ["Si", 0.8294, 0.6709, 0.9987], ["Si", 0.8345, 0.17, 0.0026], ["C", 0.1708, 0.6683, 0.0112], ["C", 0.3346, 0.9954, 0.0152], ["C", 0.1682, 0.1636, 0.0147], ["C", 0.3331, 0.4933, 0.0127], ["C", 0.4978, 0.8303, 0.0132], ["C", 0.5001, 0.3282, 0.0157], ["C", 0.661, 0.6665, 0.0117], ["C", 0.8334, 0.0016, 0.0156], ["C", 0.6669, 0.1663, 0.0158], ["C", 0.8328, 0.5037, 0.0131], ["C", 0.9972, 0.8322, 0.0137], ["C", 0.0039, 0.3397, 0.0119], ["Si", 0.1679, 0.667, 0.0545], ["Si", 0.3337, 0.9987, 0.0562], ["Si", 0.1671, 0.1663, 0.056], ["Si", 0.3333, 0.4985, 0.055], ["Si", 0.4991, 0.8322, 0.0552], ["Si", 0.4998, 0.3324, 0.0564], ["Si", 0.6651, 0.6667, 0.0547], ["Si", 0.8328, 0.9997, 0.0563], ["Si", 0.6661, 0.1663, 0.0565], ["Si", 0.8337, 0.5012, 0.0552], ["Si", 0.9991, 0.8327, 0.0555], ["Si", 0.0012, 0.3354, 0.0549], ["C", 0.1667, 0.5, 0.0695], ["C", 0.3333, 0.8333, 0.0695], ["C", 0.1667, 1.0, 0.0695], ["C", 0.3333, 0.3333, 0.0695], ["C", 0.5, 0.6667, 0.0695], ["C", 0.5, 0.1667, 0.0695], ["C", 0.6667, 0.5, 0.0695], ["C", 0.8333, 0.8333, 0.0695], ["C", 0.6667, 1.0, 0.0695], ["C", 0.8333, 0.3333, 0.0695], ["C", 0.0, 0.6667, 0.0695], ["C", 0.0, 0.1667, 0.0695], ["Si", 0.1667, 0.5, 0.1113], ["Si", 0.3333, 0.8333, 0.1113], ["Si", 0.1667, 1.0, 0.1113], ["Si", 0.3333, 0.3333, 0.1113], ["Si", 0.5, 0.6667, 0.1113], ["Si", 0.5, 0.1667, 0.1113], ["Si", 0.6667, 0.5, 0.1113], ["Si", 0.8333, 0.8333, 0.1113], ["Si", 0.6667, 1.0, 0.1113], ["Si", 0.8333, 0.3333, 0.1113], ["Si", 0.0, 0.6667, 0.1113], ["Si", 0.0, 0.1667, 0.1113], ["C", 0.1667, 0.6667, 0.1253], ["C", 0.3333, 0.0, 0.1253], ["C", 0.1667, 0.1667, 0.1253], ["C", 0.3333, 0.5, 0.1253], ["C", 0.5, 0.8333, 0.1253], ["C", 0.5, 0.3333, 0.1253], ["C", 0.6667, 0.6667, 0.1253], ["C", 0.8333, 0.0, 0.1253], ["C", 0.6667, 0.1667, 0.1253], ["C", 0.8333, 0.5, 0.1253], ["C", 0.0, 0.8333, 0.1253], ["C", 0.0, 0.3333, 0.1253], ["Si", 0.1667, 0.6667, 0.167], ["Si", 0.3333, 0.0, 0.167], ["Si", 0.1667, 0.1667, 0.167], ["Si", 0.3333, 0.5, 0.167], ["Si", 0.5, 0.8333, 0.167], ["Si", 0.5, 0.3333, 0.167], ["Si", 0.6667, 0.6667, 0.167], ["Si", 0.8333, 0.0, 0.167], ["Si", 0.6667, 0.1667, 0.167], ["Si", 0.8333, 0.5, 0.167], ["Si", 0.0, 0.8333, 0.167], ["Si", 0.0, 0.3333, 0.167], ["C", 1.0, 0.5, 0.1808], ["C", 0.1667, 0.8333, 0.1808], ["C", 0.0, 0.0, 0.1808], ["C", 0.1667, 0.3333, 0.1808], ["C", 0.3333, 0.6667, 0.1808], ["C", 0.3333, 0.1667, 0.1808], ["C", 0.5, 0.5, 0.1808], ["C", 0.6667, 0.8333, 0.1808], ["C", 0.5, 1.0, 0.1808], ["C", 0.6667, 0.3333, 0.1808], ["C", 0.8333, 0.6667, 0.1808], ["C", 0.8333, 0.1667, 0.1808], ["Si", 1.0, 0.5, 0.2227], ["Si", 0.1667, 0.8333, 0.2227], ["Si", 0.0, 0.0, 0.2227], ["Si", 0.1667, 0.3333, 0.2227], ["Si", 0.3333, 0.6667, 0.2227], ["Si", 0.3333, 0.1667, 0.2227], ["Si", 0.5, 0.5, 0.2227], ["Si", 0.6667, 0.8333, 0.2227], ["Si", 0.5, 1.0, 0.2227], ["Si", 0.6667, 0.3333, 0.2227], ["Si", 0.8333, 0.6667, 0.2227], ["Si", 0.8333, 0.1667, 0.2227], ["C", 0.1667, 0.6667, 0.2366], ["C", 0.3333, 0.0, 0.2366], ["C", 0.1667, 0.1667, 0.2366], ["C", 0.3333, 0.5, 0.2366], ["C", 0.5, 0.8333, 0.2366], ["C", 0.5, 0.3333, 0.2366], ["C", 0.6667, 0.6667, 0.2366], ["C", 0.8333, 0.0, 0.2366], ["C", 0.6667, 0.1667, 0.2366], ["C", 0.8333, 0.5, 0.2366], ["C", 0.0, 0.8333, 0.2366], ["C", 0.0, 0.3333, 0.2366], ["H", 0.1667, 0.6667, 0.2603], ["H", 0.3333, 0.0, 0.2603], ["H", 0.1667, 0.1667, 0.2603], ["H", 0.3333, 0.5, 0.2603], ["H", 0.5, 0.8333, 0.2603], ["H", 0.5, 0.3333, 0.2603], ["H", 0.6667, 0.6667, 0.2603], ["H", 0.8333, 0.0, 0.2603], ["H", 0.6667, 0.1667, 0.2603], ["H", 0.8333, 0.5, 0.2603], ["H", 0.0, 0.8333, 0.2603], ["H", 0.0, 0.3333, 0.2603], ["O", 0.3524, 0.6345, 0.962], ["Si", 0.2553, 0.0071, 0.9427], ["O", 0.0091, 0.3374, 0.8182], ["O", 0.0292, 0.7036, 0.6931], ["O", 0.1861, 0.363, 0.6446], ["O", 0.957, 0.083, 0.84], ["O", 0.5609, 0.64, 0.7389], ["O", 0.6801, 0.8906, 0.9638], ["O", 0.5028, 0.6514, 0.797], ["O", 0.3682, 0.5182, 0.8505], ["O", 0.1094, 0.3727, 0.7612], ["O", 0.4849, 0.2361, 0.9208], ["Si", 0.9303, 0.7711, 0.8847], ["Si", 0.007, 0.5601, 0.926], ["O", 0.4676, 0.3726, 0.8757], ["O", 0.1726, 0.0826, 0.9263], ["O", 0.7174, 0.0945, 0.9168], ["O", 0.8855, 0.6531, 0.7965], ["P", 0.1795, 0.9983, 0.6551], ["Si", 0.8849, 0.5956, 0.8299], ["O", 0.4975, 0.0065, 0.739], ["Si", 0.8032, 0.0286, 0.7554], ["O", 0.5645, 0.4236, 0.7077], ["Si", 0.664, 0.2551, 0.8373], ["O", 0.5266, 0.0127, 0.9644], ["O", 0.113, 0.9342, 0.7374], ["Si", 0.2247, 0.7382, 0.8359], ["Si", 0.2336, 0.3291, 0.7665], ["P", 0.6747, 0.675, 0.6551], ["O", 0.1638, 0.1515, 0.7665], ["O", 0.6694, 0.8077, 0.6409], ["O", 0.5086, 0.8318, 0.7023], ["Si", 0.9131, 0.5849, 0.7668], ["O", 0.3531, 0.3886, 0.7415], ["O", 0.321, 0.6418, 0.6439], ["O", 0.7709, 0.423, 0.8287], ["O", 0.504, 0.1798, 0.8212], ["O", 0.9124, 0.3908, 0.9173], ["O", 0.0648, 0.689, 0.7508], ["Si", 0.6425, 0.1318, 0.7225], ["O", 0.4915, 0.4372, 0.9641], ["O", 0.3692, 0.5074, 0.6906], ["O", 0.1972, 0.9919, 0.6866], ["O", 0.178, 0.6336, 0.9192], ["P", 0.0787, 0.06, 0.7382], ["O", 0.7689, 0.0924, 0.7261], ["O", 0.5807, 0.6652, 0.9339], ["O", 0.8218, 0.7871, 0.9073], ["O", 0.119, 0.5073, 0.6859], ["O", 0.978, 0.6735, 0.9058], ["Si", 0.3342, 0.4043, 0.8771], ["Si", 0.8801, 0.231, 0.9076], ["O", 0.8191, 0.168, 0.9669], ["Si", 0.2999, 0.7866, 0.9046], ["O", 0.9175, 0.9739, 0.7492], ["O", 0.5392, 0.5353, 0.641], ["Si", 0.5355, 0.7274, 0.7648], ["Si", 0.7301, 0.667, 0.9322], ["O", 0.5113, 0.0158, 0.6395], ["O", 0.1742, 0.8623, 0.6398], ["O", 0.6406, 0.2609, 0.8728], ["O", 0.6617, 0.3253, 0.9661], ["Si", 0.9036, 0.2022, 0.8397], ["O", 0.9825, 0.5322, 0.6431], ["Si", 0.4694, 0.4993, 0.7176], ["O", 0.9886, 0.0166, 0.9661], ["Si", 0.1005, 0.0888, 0.8546], ["O", 0.4444, 0.7802, 0.9128], ["Si", 0.9909, 0.547, 0.6794], ["Si", 0.6493, 0.1573, 0.6542], ["O", 0.3664, 0.0879, 0.8703], ["Si", 0.1171, 0.7969, 0.7222], ["Si", 0.4193, 0.6326, 0.9292], ["O", 0.0506, 0.6399, 0.837], ["O", 0.7369, 0.1555, 0.8305], ["O", 0.1666, 0.2972, 0.9632], ["O", 0.1647, 0.8664, 0.9644], ["O", 0.6679, 0.8889, 0.7693], ["O", 0.9109, 0.4361, 0.7753], ["O", 0.6562, 0.304, 0.6407], ["O", 0.335, 0.4857, 0.9081], ["O", 0.6831, 0.6809, 0.6871], ["Si", 0.4892, 0.2386, 0.8851], ["O", 0.6714, 0.2816, 0.7365], ["O", 0.291, 0.3935, 0.7994], ["Si", 0.3431, 0.0637, 0.8344], ["O", 0.3974, 0.7481, 0.7538], ["O", 0.1875, 0.2457, 0.8724], ["O", 0.2105, 0.0949, 0.8287], ["O", 0.3076, 0.9317, 0.9181], ["O", 0.81, 0.6753, 0.6403], ["O", 0.3106, 0.138, 0.6409], ["Si", 0.251, 0.5041, 0.6678], ["Si", 0.3568, 0.5496, 0.816], ["O", 0.8612, 0.1599, 0.7786], ["O", 0.8446, 0.675, 0.8558], ["O", 0.0397, 0.9986, 0.6426], ["O", 0.7984, 0.1625, 0.6425], ["O", 0.9902, 0.1789, 0.9195], ["O", 0.8196, 0.6932, 0.963], ["O", 0.3475, 0.139, 0.9667], ["O", 0.2818, 0.7719, 0.8695], ["O", 0.2898, 0.9011, 0.8224], ["O", 0.6875, 0.5021, 0.923], ["P", 0.4243, 0.8476, 0.726], ["O", 0.0461, 0.9353, 0.873], ["Si", 0.6789, 0.0339, 0.9506], ["Si", 0.0821, 0.1483, 0.9432], ["Si", 0.7122, 0.4299, 0.7187], ["O", 0.9924, 0.5468, 0.9622], ["O", 0.2768, 0.8225, 0.7158], ["O", 0.9122, 0.2555, 0.873], ["O", 0.2747, 0.6435, 0.8165], ["Si", 0.5729, 0.3699, 0.9438], ["O", 0.6185, 0.1444, 0.6881], ["Si", 0.9737, 0.3315, 0.7829], ["O", 0.8298, 0.4425, 0.6932], ["O", 0.7885, 0.5563, 0.7431], ["O", 0.0994, 0.1507, 0.7124]]}, "definitions": "The barrier for holes is the channel's valence edge less the insulator's, and that for electrons is the insulator's conduction edge less the channel's. By our own rule, the glass's valence edge passes over one filled level for every 20 anions, which in oxides usually puts it 0.2 to 0.7 eV under the highest, and with nitrogen can put it further. Its conduction edge passes over up to as many empty levels that are spread over fewer than ten atoms.", "run_times": ["r²SCAN and HSE06 on the channel's crystal (8 atoms): 8 s on 16 vCPUs (Intel Xeon).", "melt, quench and vibrations of the glass with PET-MAD, 6 runs (116 atoms): 1,612 to 3,331 s each on 4 vCPUs (AMD EPYC, Intel Xeon).", "r²SCAN relaxation of the glass in the DFT code, 6 runs (116 atoms): 200 to 483 s each on 16 vCPUs (AMD EPYC).", "levels of the glass in the DFT code, once with HSE06 and twice with dielectric-dependent PBE0, 6 runs (116 atoms): 255 to 432 s each on 16 vCPUs (AMD EPYC, Intel Xeon).", "melt and quench of the insulator on the channel with PET-MAD, 10 runs (287 atoms): 837 to 2,538 s each on 16 vCPUs (AMD EPYC, Intel Xeon).", "r²SCAN relaxation of the stack in the DFT code, 10 runs (383 atoms): 173 to 317 s each on 16 vCPUs (AMD EPYC)."]}